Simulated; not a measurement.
{"formula": "HgSc(CO3)2", "space_group": "P-1", "property": "electric field gradients and quadrupole couplings", "method": {"name": "r²SCAN", "program": "dft", "known_error": "These runs use's own PAW data, which differ from the ground state's."}, "notes": ["The gradients are for atoms at rest. Vzz is the tensor's principal value of largest size. A coupling is the size of eQVzz/h, for the isotope's tabulated quadrupole moment Q (Stone, IAEA, INDC(NDS)-0833, 2021). A site's number counts its element's sites in the structure's order.", "Spin–orbit coupling is left out, which can move the gradients at and beside Hg. In our tests it moved some heavy elements' by next to nothing, and Bi's in Bi₂Se₃ by over half.", "We haven't compared a gradient at Hg with measurement, so the known error doesn't cover it.", "The remaining notes are on the crystal's structure and ground state.", "The gap in r²SCAN is typically 20 to 30% too narrow, by our tests."], "caution": "Some of these results are doubtful; see the notes after them.", "values": {"sites": {"Hg": {"Vzz_1e21_V_per_m2": -35.9, "asymmetry": 0.36, "Vzz_axis": "towards a neighbouring O", "isotope": "201Hg", "quadrupole_coupling_size_MHz": 336, "highest_NQR_line_MHz": 172}, "Sc": {"Vzz_1e21_V_per_m2": -2.21, "asymmetry": 0.31, "isotope": "45Sc", "quadrupole_coupling_size_MHz": 11.7, "highest_NQR_line_MHz": 2.49}, "C1": {"Vzz_1e21_V_per_m2": 3.32, "asymmetry": 0.14}, "C2": {"Vzz_1e21_V_per_m2": 3.23, "asymmetry": 0.35}, "O1": {"Vzz_1e21_V_per_m2": 11.9, "asymmetry": 0.96, "isotope": "17O", "quadrupole_coupling_size_MHz": 7.38, "highest_NQR_line_MHz": 1.96}, "O2": {"Vzz_1e21_V_per_m2": 12.1, "asymmetry": 0.89, "isotope": "17O", "quadrupole_coupling_size_MHz": 7.47, "highest_NQR_line_MHz": 2.01}, "O3": {"Vzz_1e21_V_per_m2": 11.8, "asymmetry": 0.98, "isotope": "17O", "quadrupole_coupling_size_MHz": 7.28, "highest_NQR_line_MHz": 1.93}, "O4": {"Vzz_1e21_V_per_m2": -12.3, "asymmetry": 0.9, "isotope": "17O", "quadrupole_coupling_size_MHz": 7.64, "highest_NQR_line_MHz": 2.05}, "O5": {"Vzz_1e21_V_per_m2": -11.9, "asymmetry": 0.93, "isotope": "17O", "quadrupole_coupling_size_MHz": 7.38, "highest_NQR_line_MHz": 1.97}, "O6": {"Vzz_1e21_V_per_m2": -13.9, "asymmetry": 0.8, "isotope": "17O", "quadrupole_coupling_size_MHz": 8.58, "highest_NQR_line_MHz": 2.35}}}, "structure": {"cell": {"a": 6.165, "b": 6.37, "c": 6.583, "alpha": 74.79, "beta": 88.84, "gamma": 80.32}, "sites": [["Hg", "2i", 0.1175, 0.0887, 0.3479], ["Sc", "2i", 0.3146, 0.3433, 0.7747], ["C", "2i", 0.1992, 0.5942, 0.2893], ["C", "2i", 0.4336, 0.8166, 0.8083], ["O", "2i", 0.0219, 0.627, 0.181], ["O", "2i", 0.238, 0.4331, 0.4565], ["O", "2i", 0.3371, 0.6647, 0.7837], ["O", "2i", 0.3416, 0.0168, 0.7559], ["O", "2i", 0.3413, 0.7225, 0.2322], ["O", "2i", 0.3624, 0.2343, 0.1126]], "relaxed_in": "r²SCAN", "starting_structure": "a guess, made by putting other elements into another crystal's structure, and relaxing or resizing it with learned potentials"}, "ground_state": {"method": "r²SCAN", "program": "dft", "energy_above_hull_meV_per_atom": 0, "magnetic_order": "none"}, "notes_on_the_results": {"notes": ["Where the asymmetry is near 1, Vzz's sign and axis say little."]}, "run_times": {"this_property": ["r²SCAN single point with electric field gradients (20 atoms, 180 k-points): 56 s on 4 vCPUs (Intel Xeon)."]}}